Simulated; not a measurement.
{"formula": "YAsO3", "space_group": "R-3", "property": "effective masses", "method": {"name": "r²SCAN+rVV10 without spin–orbit coupling or phonons, as the bare bands' conductivity masses, averaged over each edge's carriers at 300 K", "program": "The DFT code and BoltzTraP2 26.3.1", "known_error": "We have no test on bands as narrow as its holes', whose masses depend strongly on the functional, and whose real carriers often hop as small polarons, while in our tests the electrons' masses of 12 semiconductors were 8% off HSE06's."}, "notes": ["A carrier's mass is the harmonic mean over directions.", "The distance to the next band is the least at one k-point, among the states within 0.1 eV of the edge.", "Coordinates of k are in the reciprocal axes of the conventional cell.", "The remaining notes are on the crystal's structure and ground state.", "The gap in r²SCAN+rVV10 is typically 20 to 30% too narrow, by our tests."], "caution": "The crystal's structure or ground state is in some doubt; see the notes after the results.", "structure": {"cell": {"a": 6, "c": 16.098}, "sites": [["Y", "6c", 0, 0, 0.133], ["As", "6c", 0, 0, 0.3139], ["O", "18f", 0.0506, 0.4972, 0.4154]], "relaxed_in": "r²SCAN+rVV10", "starting_structure": "a calculated one from the Alexandria database"}, "values": {"electron_mass_mₑ": 1.2, "electron_masses_by_direction_mₑ": {"in the ab plane": 1.1, "along c": 1.2}, "electron_density_of_states_mass_mₑ": 4.4, "effective_density_of_conduction_states_at_300_K_per_cm3": 2.3e+20, "conduction_bottom_at": "near k = (0.37, 0.11, 1.08)", "distance_to_the_next_conduction_band_eV": 0.21, "hole_mass_mₑ": 7.2, "hole_masses_by_direction_mₑ": {"in the ab plane": 6.7, "along c": 8.7}, "hole_density_of_states_mass_mₑ": 18, "effective_density_of_valence_states_at_300_K_per_cm3": 1.9e+21, "valence_top_at": "near k = (0.43, −0.19, 0.19)", "distance_to_the_next_valence_band_eV": 0.05}, "ground_state": {"method": "r²SCAN+rVV10", "program": "dft", "energy_above_hull_meV_per_atom": 156, "magnetic_order": "none"}, "notes_on_the_results": {"notes": ["The remaining notes are on the crystal's structure and ground state.", "Another structure of this formula, one built by analogy with a form of LaAsO₃, in space group P2_1/m, lies 82 meV per atom below the crystal."]}, "run_times": {"this_property": ["r²SCAN+rVV10 single point with band energies, 2 runs (10 atoms, 4×4×4 k-mesh): 5 s (bands at 2 k-points) and 10 s (bands at 60 k-points) on 4 vCPUs (AMD EPYC).", "r²SCAN+rVV10 single point with band energies, 4 runs (10 atoms, 4×4×4 k-mesh): from 7 s (bands at 257 k-points) to 14 s (bands at 320 k-points) on 16 vCPUs (AMD EPYC), summing to 41 s.", "BoltzTraP2, band interpolation and Boltzmann transport (10 atoms, 4 bands, 560 irreducible k-points): 10 s on 4 vCPUs (AMD EPYC).", "Together these used 13 vCPU-minutes."]}}